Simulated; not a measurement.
{"material": "amorphous Al₀.₇Ti₀.₃O₁.₆₅ on AlGaAs₂", "family": "amorphous insulators on silicon, germanium and other cubic channels", "design": {"channel": "AlGaAs2", "host": "Al", "guest": "Ti", "share": 0.3, "nitrogen": 0}, "what": "band alignment of amorphous Al₀.₇Ti₀.₃O₁.₆₅ and AlGaAs₂(001), as the mean of 10 stacks", "method": "A stack is periodic, with two abrupt interfaces on AlGaAs₂(001), and has no native oxide, interlayer, hydrogen or fixed charge. Both of the channel's faces end in Al and Ga. The insulator has just enough extra anions to take the electrons of the faces' cut bonds. The channel is an unstrained, ordered cell of eight atoms, and not a random alloy. The insulator was melted and quenched between the faces by the learned potential PET-MAD, with every mass set to 25 u, under restraints that keep the channel whole, its back bonds free of anions, the anions apart and the film unpolarised. Then r²SCAN relaxed it for up to about eight steps at one k-point, with the channel's inner planes held, and lined up the two sides by the potentials at their atoms. The insulator's edges are medians over 6 cells of the glass alone, which PET-MAD quenched and r²SCAN relaxed. They are from PBE0 with 1/ε∞ of exact exchange, in one snapshot of PET-MAD's zero-point and 300 K vibrations. The channel's edges are HSE06's at r²SCAN's lattice, with the valence edge raised as spin–orbit coupling raises r²SCAN's. The code is our DFT code, but for the channel's lattice and spin–orbit shift and the glass's ε∞, which are VASP's. The optical permittivity is from r²SCAN in VASP.", "check_against_measurements": {"summary": "This method failed its check, against internal photoemission from one group on 12 channels and photoemission from seven groups on silicon. Between channels, a change in the insulator's conduction edge over the channel's valence edge was 0.68 eV off (root mean square), where 0.5 was allowed and predicting no change gives 0.70. A change of insulator was 0.69 eV off for electrons, against 0.64, and 0.87 for holes, against 0.92. Without silica, both were about twice as far off as predicting no change. Against internal photoemission, the conduction edges of insulators other than silica lay 0.5 eV too low on silicon, on average, and 0.5 eV too high on germanium. Barriers for holes were 0.7 eV too high on average, and Al₂O₃'s and HfO₂'s on silicon 0.9 to 2.3 eV too high. Nine of the alloy channels weren't compared, SiGe among them. The channel's gap, which the barrier for electrons subtracts, is unchecked, as are the density, the permittivity and the bonds.", "properties": {}}, "caveats": ["The potential feels no long-range field, and it sets where the ions near the interface end up, and so the interface's dipole. Melting eight pairs again in r²SCAN moved their mean barriers by up to 0.7 eV, and the standard errors leave that out.", "A stack has a gap if r²SCAN gives it over 0.3 eV at its one k-point. The others are averaged in, and the mean is unsound if they are the majority.", "By our own rule, a cell is partly crystallised if its cations' strongest Bragg peak is over half a perfect crystal's. Glassy ones have 0.15 to 0.4 of it, and some lie between.", "The hybrid's gaps of these glasses can miss those of real films by about 2 eV either way. Silica's is 9.9 eV against a measured 8.9 (Afanas'ev and Stesmans, 2000)."], "percent_of_stacks_with_a_gap": 100.0, "channel_gap_ev": 1.736, "values": {"electron_barrier_ev": 0.657, "hole_barrier_ev": 3.669, "insulator_gap_ev": 6.061, "density_g_cm3": 3.057, "optical_permittivity": 3.242}, "standard_errors_of_sampling": {"electron_barrier_ev": 0.158, "hole_barrier_ev": 0.109, "insulator_gap_ev": 0.137, "density_g_cm3": 0.049, "optical_permittivity": 0.057}, "standard_deviation_between_stacks_ev": 0.288, "with_the_glass_edges_from": {"r2scan": {"electron_barrier_ev": -0.438, "hole_barrier_ev": 2.222}, "hse06": {"electron_barrier_ev": 0.121, "hole_barrier_ev": 3.016}, "dielectric_dependent_pbe0_at_rest": {"electron_barrier_ev": 0.71, "hole_barrier_ev": 3.786}}, "partly_crystallised_but_counted_with_the_rest": {"stacks": "0 of 10", "cells_of_the_glass": "0 of 6"}, "definitions": "The barrier for holes is the channel's valence edge less the insulator's, and that for electrons is the insulator's conduction edge less the channel's. By our own rule, the glass's valence edge passes over one filled level for every 20 anions, which in oxides usually puts it 0.2 to 0.7 eV under the highest, and with nitrogen can put it further. Its conduction edge passes over up to as many empty levels that are spread over fewer than ten atoms.", "run_times": ["r²SCAN and HSE06 on the channel's crystal in our DFT code (8 atoms): 41 s on 16 vCPUs (AMD EPYC).", "melt, quench and vibrations of the glass with PET-MAD, 6 runs (114 atoms): 2,612 to 3,048 s each on 4 vCPUs (AMD EPYC).", "r²SCAN relaxation of the glass in our DFT code, 6 runs (114 atoms): 104 to 600 s each on 16 vCPUs (AMD EPYC, Intel Xeon).", "levels of the glass in our DFT code, once with HSE06 and twice with dielectric-dependent PBE0, 6 runs (114 atoms): 201 to 953 s each on 16 vCPUs (AMD EPYC).", "melt and quench of the insulator on the channel with PET-MAD, 10 runs (251 atoms): 577 to 1,556 s each on 16 vCPUs (AMD EPYC, Intel Xeon).", "r²SCAN relaxation of the stack in our DFT code, 10 runs (251 atoms): 213 to 813 s each on 16 vCPUs (AMD EPYC, Intel Xeon)."]}